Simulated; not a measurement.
{"material": "amorphous Zr₀.₉Ta₀.₁O₂.₀₅ on AlGaAs₂", "family": "amorphous insulators on silicon, germanium and other cubic channels", "design": {"channel": "AlGaAs2", "host": "Zr", "guest": "Ta", "share": 0.1, "nitrogen": 0}, "what": "one periodic stack of amorphous Zr₀.₉Ta₀.₁O₂.₀₅ and AlGaAs₂(001), with two interfaces", "formula": "Al24Ga24Ta4Zr37As40O96", "method": "A stack is periodic, with two abrupt interfaces on AlGaAs₂(001), and has no native oxide, interlayer, hydrogen or fixed charge. Both of the channel's faces end in Al and Ga. The insulator has just enough extra anions to take the electrons of the faces' cut bonds. The channel is an unstrained, ordered cell of eight atoms, and not a random alloy. The insulator was melted and quenched between the faces by the learned potential PET-MAD, with every mass set to 25 u, under restraints that keep the channel whole, its back bonds free of anions, the anions apart and the film unpolarised. Then r²SCAN relaxed it for up to about eight steps at one k-point, with the channel's inner planes held, and lined up the two sides by the potentials at their atoms. The insulator's edges are medians over 6 cells of the glass alone, which PET-MAD quenched and r²SCAN relaxed. They are from PBE0 with 1/ε∞ of exact exchange, in one snapshot of PET-MAD's zero-point and 300 K vibrations. The channel's edges are HSE06's at r²SCAN's lattice, with the valence edge raised as spin–orbit coupling raises r²SCAN's. The code is our DFT code, but for the channel's lattice and spin–orbit shift and the glass's ε∞, which are VASP's.", "check_against_measurements": {"summary": "This method failed its check, against internal photoemission from one group on 12 channels and photoemission from seven groups on silicon. Between channels, a change in the insulator's conduction edge over the channel's valence edge was 0.68 eV off (root mean square), where 0.5 was allowed and predicting no change gives 0.70. A change of insulator was 0.69 eV off for electrons, against 0.64, and 0.87 for holes, against 0.92. Without silica, both were about twice as far off as predicting no change. Against internal photoemission, the conduction edges of insulators other than silica lay 0.5 eV too low on silicon, on average, and 0.5 eV too high on germanium. Barriers for holes were 0.7 eV too high on average, and Al₂O₃'s and HfO₂'s on silicon 0.9 to 2.3 eV too high. Nine of the alloy channels weren't compared, SiGe among them. The channel's gap, which the barrier for electrons subtracts, is unchecked, as are the density, the permittivity and the bonds.", "properties": {}}, "caveats": ["The potential feels no long-range field, and it sets where the ions near the interface end up, and so the interface's dipole. Melting eight pairs again in r²SCAN moved their mean barriers by up to 0.7 eV, and the standard errors leave that out.", "A stack has a gap if r²SCAN gives it over 0.3 eV at its one k-point. The others are averaged in, and the mean is unsound if they are the majority.", "By our own rule, a cell is partly crystallised if its cations' strongest Bragg peak is over half a perfect crystal's. Glassy ones have 0.15 to 0.4 of it, and some lie between.", "The hybrid's gaps of these glasses can miss those of real films by about 2 eV either way. Silica's is 9.9 eV against a measured 8.9 (Afanas'ev and Stesmans, 2000)."], "this_stack": {"electron_barrier_ev": 0.312, "hole_barrier_ev": 3.393, "r2scan_gap_at_one_k_point_ev": 1.62}, "mean_of_all_stacks": {"electron_barrier_ev": 0.723, "hole_barrier_ev": 2.984, "percent_with_a_gap": 100.0}, "partly_crystallised": false, "strongest_bragg_peak_of_the_cations": 0.317, "mean_atom_of_the_channel_faces": {"bonds_to_insulator_anions": 2.188, "bonds_to_insulator_cations": 0.0, "bonds_along_the_face": 0.0, "share_with_under_four_bonds": 0.0}, "largest_force_left_ev_angstrom": 0.086, "quench_ps": 13.8, "structure_from_learned_potential": {"lattice_angstrom": [[11.347, 0.0, 0.0], [0.0, 11.347, 0.0], [0.0, 0.0, 30.505]], "sites_fractional": [["Al", 0.045, 0.9995, 0.4851], ["Ga", 0.2369, 0.2207, 0.4679], ["Al", 0.0122, 0.5198, 0.4688], ["Ga", 0.1797, 0.7529, 0.4622], ["Al", 0.5283, 0.0144, 0.4648], ["Ga", 0.7453, 0.2253, 0.4618], ["Al", 0.5214, 0.5396, 0.47], ["Ga", 0.7546, 0.7232, 0.4543], ["As", 0.1301, 0.3754, 0.4244], ["As", 0.3812, 0.1219, 0.4195], ["As", 0.1052, 0.8977, 0.4127], ["As", 0.3672, 0.6413, 0.425], ["As", 0.6227, 0.3801, 0.4237], ["As", 0.892, 0.1194, 0.4207], ["As", 0.6315, 0.8723, 0.4176], ["As", 0.8863, 0.6103, 0.4115], ["Al", 0.0026, 0.254, 0.3744], ["Ga", 0.2545, 0.0022, 0.3709], ["Al", 0.9989, 0.7522, 0.3692], ["Ga", 0.2549, 0.5016, 0.3761], ["Al", 0.5012, 0.2547, 0.3735], ["Ga", 0.7584, 0.0056, 0.3731], ["Al", 0.496, 0.7505, 0.3736], ["Ga", 0.7462, 0.4916, 0.371], ["As", 0.1246, 0.125, 0.3255], ["As", 0.3754, 0.375, 0.3255], ["As", 0.1246, 0.625, 0.3255], ["As", 0.3754, 0.875, 0.3255], ["As", 0.6246, 0.125, 0.3255], ["As", 0.8754, 0.375, 0.3255], ["As", 0.6246, 0.625, 0.3255], ["As", 0.8754, 0.875, 0.3255], ["Al", 0.0, 0.0, 0.279], ["Ga", 0.25, 0.25, 0.279], ["Al", 0.0, 0.5, 0.279], ["Ga", 0.25, 0.75, 0.279], ["Al", 0.5, 0.0, 0.279], ["Ga", 0.75, 0.25, 0.279], ["Al", 0.5, 0.5, 0.279], ["Ga", 0.75, 0.75, 0.279], ["As", 0.1246, 0.375, 0.2325], ["As", 0.3754, 0.125, 0.2325], ["As", 0.1246, 0.875, 0.2325], ["As", 0.3754, 0.625, 0.2325], ["As", 0.6246, 0.375, 0.2325], ["As", 0.8754, 0.125, 0.2325], ["As", 0.6246, 0.875, 0.2325], ["As", 0.8754, 0.625, 0.2325], ["Al", 0.0, 0.25, 0.186], ["Ga", 0.25, 0.0, 0.186], ["Al", 0.0, 0.75, 0.186], ["Ga", 0.25, 0.5, 0.186], ["Al", 0.5, 0.25, 0.186], ["Ga", 0.75, 0.0, 0.186], ["Al", 0.5, 0.75, 0.186], ["Ga", 0.75, 0.5, 0.186], ["As", 0.1246, 0.125, 0.1395], ["As", 0.3754, 0.375, 0.1395], ["As", 0.1246, 0.625, 0.1395], ["As", 0.3754, 0.875, 0.1395], ["As", 0.6246, 0.125, 0.1395], ["As", 0.8754, 0.375, 0.1395], ["As", 0.6246, 0.625, 0.1395], ["As", 0.8754, 0.875, 0.1395], ["Al", 0.0042, 0.9962, 0.0949], ["Ga", 0.2516, 0.256, 0.09], ["Al", 0.0002, 0.5012, 0.0903], ["Ga", 0.2549, 0.7459, 0.0903], ["Al", 0.4945, 0.0015, 0.0925], ["Ga", 0.7522, 0.2463, 0.094], ["Al", 0.5022, 0.4967, 0.0894], ["Ga", 0.7546, 0.7391, 0.0899], ["As", 0.1283, 0.3823, 0.0439], ["As", 0.3779, 0.1274, 0.0404], ["As", 0.1228, 0.8765, 0.045], ["As", 0.3749, 0.6181, 0.0405], ["As", 0.6311, 0.3606, 0.044], ["As", 0.8808, 0.1196, 0.0509], ["As", 0.6168, 0.8688, 0.0496], ["As", 0.8782, 0.6158, 0.0385], ["Al", 0.9976, 0.2503, 0.0032], ["Ga", 0.2116, 0.0366, 0.9999], ["Al", 0.9979, 0.7604, 0.9925], ["Ga", 0.2207, 0.5258, 0.9868], ["Al", 0.5481, 0.2064, 0.9958], ["Ga", 0.7626, 0.9793, 0.0108], ["Al", 0.5033, 0.7509, 0.9971], ["Ga", 0.7866, 0.4385, 0.9951], ["O", 0.1382, 0.3745, 0.6576], ["O", 0.8071, 0.8208, 0.8365], ["O", 0.0275, 0.6647, 0.6723], ["Zr", 0.9962, 0.3045, 0.7607], ["Zr", 0.8841, 0.5525, 0.85], ["O", 0.8277, 0.6728, 0.9066], ["O", 0.8324, 0.7657, 0.5922], ["O", 0.6201, 0.8073, 0.7537], ["O", 0.6756, 0.9005, 0.9115], ["O", 0.9188, 0.3828, 0.7094], ["O", 0.1224, 0.1276, 0.5013], ["Zr", 0.4107, 0.6837, 0.624], ["O", 0.3014, 0.2512, 0.6102], ["O", 0.7713, 0.545, 0.5742], ["Zr", 0.8854, 0.6178, 0.6296], ["Zr", 0.2504, 0.23, 0.6716], ["Zr", 0.1498, 0.3687, 0.8846], ["O", 0.7751, 0.0665, 0.5968], ["Zr", 0.2133, 0.728, 0.7053], ["O", 0.0481, 0.8835, 0.5943], ["O", 0.0382, 0.8236, 0.9385], ["O", 0.0832, 0.6446, 0.4907], ["O", 0.8959, 0.3341, 0.9757], ["O", 0.6717, 0.0335, 0.6753], ["Zr", 0.8085, 0.0642, 0.7184], ["O", 0.7011, 0.5457, 0.8508], ["Zr", 0.7371, 0.8976, 0.6352], ["O", 0.9574, 0.48, 0.7907], ["O", 0.9855, 0.4409, 0.8777], ["O", 0.152, 0.3606, 0.7925], ["Zr", 0.376, 0.6088, 0.8767], ["O", 0.0625, 0.9838, 0.7811], ["O", 0.3026, 0.2531, 0.5225], ["O", 0.8473, 0.8978, 0.7599], ["Zr", 0.1635, 0.2055, 0.5679], ["Zr", 0.6939, 0.085, 0.9111], ["O", 0.4833, 0.4538, 0.8713], ["Zr", 0.8687, 0.8581, 0.9127], ["O", 0.2687, 0.0533, 0.6833], ["O", 0.712, 0.3728, 0.7849], ["O", 0.3435, 0.3339, 0.7128], ["Ta", 0.7656, 0.0426, 0.5363], ["O", 0.854, 0.8602, 0.9801], ["O", 0.7401, 0.5388, 0.6618], ["Zr", 0.9442, 0.797, 0.7093], ["O", 0.4199, 0.8392, 0.9589], ["O", 0.7353, 0.0425, 0.8412], ["Zr", 0.151, 0.5165, 0.6155], ["O", 0.5569, 0.6236, 0.5818], ["O", 0.4934, 0.2682, 0.9478], ["O", 0.7981, 0.2175, 0.5216], ["O", 0.8573, 0.1908, 0.77], ["O", 0.3241, 0.7938, 0.8796], ["O", 0.5377, 0.6962, 0.8906], ["O", 0.6572, 0.0998, 0.9769], ["Zr", 0.4493, 0.7836, 0.7769], ["O", 0.5408, 0.8862, 0.8261], ["O", 0.8004, 0.7501, 0.6736], ["O", 0.5177, 0.2665, 0.8114], ["Zr", 0.693, 0.7047, 0.5497], ["Zr", 0.8686, 0.3695, 0.5578], ["O", 0.0043, 0.9288, 0.8682], ["Zr", 0.3233, 0.2892, 0.7928], ["O", 0.8393, 0.7397, 0.5075], ["Zr", 0.3644, 0.3964, 0.559], ["O", 0.4308, 0.7041, 0.7167], ["O", 0.6688, 0.2398, 0.8747], ["O", 0.5337, 0.0892, 0.5999], ["Zr", 0.7492, 0.4413, 0.7225], ["O", 0.8344, 0.19, 0.6716], ["Zr", 0.3935, 0.5069, 0.7178], ["O", 0.9086, 0.9804, 0.5167], ["O", 0.598, 0.7919, 0.6483], ["O", 0.3173, 0.6231, 0.9371], ["O", 0.7065, 0.469, 0.9408], ["O", 0.5004, 0.3608, 0.5973], ["O", 0.1047, 0.1369, 0.6316], ["O", 0.7298, 0.3203, 0.5981], ["Zr", 0.203, 0.0063, 0.7444], ["O", 0.275, 0.8043, 0.6468], ["O", 0.0101, 0.6759, 0.8372], ["O", 0.6543, 0.0858, 0.4866], ["Zr", 0.9834, 0.2788, 0.6512], ["Zr", 0.1626, 0.9525, 0.6336], ["Ta", 0.6729, 0.6137, 0.9175], ["Zr", 0.2328, 0.788, 0.941], ["O", 0.1303, 0.6652, 0.9785], ["O", 0.0879, 0.199, 0.8828], ["O", 0.301, 0.126, 0.7727], ["O", 0.9489, 0.4447, 0.6192], ["O", 0.0834, 0.137, 0.977], ["O", 0.4, 0.4459, 0.7822], ["Zr", 0.5664, 0.4725, 0.8092], ["Zr", 0.6354, 0.6783, 0.7019], ["O", 0.4356, 0.8343, 0.5845], ["O", 0.266, 0.0277, 0.5814], ["O", 0.1714, 0.3964, 0.5675], ["O", 0.2164, 0.978, 0.9399], ["O", 0.6677, 0.0555, 0.7644], ["O", 0.3122, 0.2806, 0.8598], ["Zr", 0.6614, 0.1939, 0.6378], ["O", 0.0341, 0.6332, 0.5837], ["O", 0.6789, 0.8977, 0.5504], ["O", 0.5116, 0.0633, 0.8938], ["O", 0.1128, 0.8658, 0.5071], ["Zr", 0.1177, 0.5639, 0.7968], ["Ta", 0.4262, 0.9902, 0.571], ["Zr", 0.9944, 0.7729, 0.545], ["O", 0.4484, 0.4625, 0.5093], ["O", 0.2026, 0.4156, 0.9405], ["Zr", 0.4947, 0.8815, 0.8985], ["O", 0.4439, 0.9859, 0.5109], ["O", 0.274, 0.5842, 0.6666], ["O", 0.872, 0.0446, 0.9214], ["Zr", 0.4813, 0.269, 0.8855], ["O", 0.2382, 0.587, 0.7486], ["O", 0.5736, 0.5225, 0.7398], ["Zr", 0.6895, 0.2006, 0.8084], ["Zr", 0.0602, 0.059, 0.9155], ["O", 0.6326, 0.6412, 0.4881], ["O", 0.4599, 0.6424, 0.8117], ["O", 0.2884, 0.8512, 0.7557], ["Zr", 0.9808, 0.8494, 0.811], ["O", 0.2214, 0.5332, 0.8501], ["O", 0.9244, 0.4416, 0.5041], ["O", 0.8856, 0.949, 0.676], ["O", 0.619, 0.6793, 0.9697], ["O", 0.5083, 0.5599, 0.661], ["Ta", 0.6975, 0.9114, 0.8023], ["O", 0.7777, 0.6092, 0.7388], ["O", 0.6399, 0.3306, 0.6791], ["O", 0.084, 0.2096, 0.7156], ["Zr", 0.6237, 0.4724, 0.6147], ["O", 0.1053, 0.8847, 0.6956], ["O", 0.9862, 0.2514, 0.5803], ["O", 0.0565, 0.7333, 0.7591], ["O", 0.3146, 0.5667, 0.5863]]}, "structure_after_r2scan": {"lattice_angstrom": [[11.347, 0.0, 0.0], [0.0, 11.347, 0.0], [0.0, 0.0, 30.505]], "sites_fractional": [["Al", 0.0388, 0.0034, 0.4854], ["Ga", 0.2362, 0.2221, 0.4689], ["Al", 0.0123, 0.5231, 0.4691], ["Ga", 0.1811, 0.7531, 0.4638], ["Al", 0.5244, 0.0143, 0.4651], ["Ga", 0.7426, 0.2276, 0.4621], ["Al", 0.5204, 0.5371, 0.4721], ["Ga", 0.7533, 0.7254, 0.4545], ["As", 0.1297, 0.3759, 0.4254], ["As", 0.3794, 0.1235, 0.4202], ["As", 0.108, 0.8964, 0.4139], ["As", 0.3661, 0.6399, 0.4271], ["As", 0.6215, 0.3805, 0.4246], ["As", 0.8901, 0.1191, 0.4227], ["As", 0.6292, 0.8726, 0.4186], ["As", 0.8854, 0.6124, 0.4123], ["Al", 0.0017, 0.2533, 0.3748], ["Ga", 0.2544, 0.0019, 0.3707], ["Al", 0.9997, 0.7531, 0.3695], ["Ga", 0.2545, 0.5015, 0.3761], ["Al", 0.5007, 0.2547, 0.3734], ["Ga", 0.7578, 0.0046, 0.3733], ["Al", 0.4944, 0.7491, 0.374], ["Ga", 0.7464, 0.492, 0.3711], ["As", 0.1246, 0.125, 0.3255], ["As", 0.3754, 0.375, 0.3255], ["As", 0.1246, 0.625, 0.3255], ["As", 0.3754, 0.875, 0.3255], ["As", 0.6246, 0.125, 0.3255], ["As", 0.8754, 0.375, 0.3255], ["As", 0.6246, 0.625, 0.3255], ["As", 0.8754, 0.875, 0.3255], ["Al", 0.0, 0.0, 0.279], ["Ga", 0.25, 0.25, 0.279], ["Al", 0.0, 0.5, 0.279], ["Ga", 0.25, 0.75, 0.279], ["Al", 0.5, 0.0, 0.279], ["Ga", 0.75, 0.25, 0.279], ["Al", 0.5, 0.5, 0.279], ["Ga", 0.75, 0.75, 0.279], ["As", 0.1246, 0.375, 0.2325], ["As", 0.3754, 0.125, 0.2325], ["As", 0.1246, 0.875, 0.2325], ["As", 0.3754, 0.625, 0.2325], ["As", 0.6246, 0.375, 0.2325], ["As", 0.8754, 0.125, 0.2325], ["As", 0.6246, 0.875, 0.2325], ["As", 0.8754, 0.625, 0.2325], ["Al", 0.0, 0.25, 0.186], ["Ga", 0.25, 0.0, 0.186], ["Al", 0.0, 0.75, 0.186], ["Ga", 0.25, 0.5, 0.186], ["Al", 0.5, 0.25, 0.186], ["Ga", 0.75, 0.0, 0.186], ["Al", 0.5, 0.75, 0.186], ["Ga", 0.75, 0.5, 0.186], ["As", 0.1246, 0.125, 0.1395], ["As", 0.3754, 0.375, 0.1395], ["As", 0.1246, 0.625, 0.1395], ["As", 0.3754, 0.875, 0.1395], ["As", 0.6246, 0.125, 0.1395], ["As", 0.8754, 0.375, 0.1395], ["As", 0.6246, 0.625, 0.1395], ["As", 0.8754, 0.875, 0.1395], ["Al", 0.0018, 0.9985, 0.0948], ["Ga", 0.2506, 0.2567, 0.0906], ["Al", 0.9994, 0.5018, 0.0903], ["Ga", 0.2531, 0.7474, 0.0906], ["Al", 0.4926, 0.0033, 0.0926], ["Ga", 0.7491, 0.2491, 0.0944], ["Al", 0.5002, 0.4982, 0.0897], ["Ga", 0.7529, 0.7411, 0.0905], ["As", 0.1282, 0.3827, 0.0438], ["As", 0.375, 0.1289, 0.0407], ["As", 0.1216, 0.8787, 0.0456], ["As", 0.3721, 0.6192, 0.0408], ["As", 0.6274, 0.3634, 0.0442], ["As", 0.8768, 0.1224, 0.0512], ["As", 0.6147, 0.8703, 0.0501], ["As", 0.8749, 0.6182, 0.039], ["Al", 0.9935, 0.2522, 0.0041], ["Ga", 0.2082, 0.0389, 0.0004], ["Al", 0.995, 0.7635, 0.9942], ["Ga", 0.2176, 0.5285, 0.9869], ["Al", 0.5426, 0.2102, 0.9962], ["Ga", 0.7582, 0.983, 0.0112], ["Al", 0.4993, 0.7541, 0.9981], ["Ga", 0.7834, 0.444, 0.9965], ["O", 0.1302, 0.3744, 0.66], ["O", 0.7985, 0.8253, 0.8366], ["O", 0.0197, 0.6705, 0.6738], ["Zr", 0.9925, 0.3024, 0.7614], ["Zr", 0.8763, 0.5526, 0.8499], ["O", 0.8205, 0.6757, 0.9079], ["O", 0.8304, 0.7653, 0.5935], ["O", 0.6134, 0.8103, 0.7542], ["O", 0.6685, 0.9036, 0.9134], ["O", 0.9176, 0.3823, 0.7103], ["O", 0.1203, 0.1298, 0.5031], ["Zr", 0.4065, 0.6875, 0.6258], ["O", 0.2993, 0.2546, 0.612], ["O", 0.7676, 0.5475, 0.5747], ["Zr", 0.8827, 0.6214, 0.6307], ["Zr", 0.2446, 0.2325, 0.6726], ["Zr", 0.1428, 0.3707, 0.8843], ["O", 0.7671, 0.0781, 0.5977], ["Zr", 0.2032, 0.7329, 0.707], ["O", 0.0449, 0.884, 0.5958], ["O", 0.033, 0.8269, 0.9402], ["O", 0.0833, 0.6465, 0.493], ["O", 0.8928, 0.3397, 0.9779], ["O", 0.6628, 0.0395, 0.6746], ["Zr", 0.7984, 0.0682, 0.7175], ["O", 0.6931, 0.5497, 0.8517], ["Zr", 0.7261, 0.9011, 0.6339], ["O", 0.9494, 0.4791, 0.7915], ["O", 0.9779, 0.4441, 0.8789], ["O", 0.1455, 0.3634, 0.7948], ["Zr", 0.3688, 0.6111, 0.8771], ["O", 0.0585, 0.9842, 0.7838], ["O", 0.303, 0.2528, 0.5244], ["O", 0.8411, 0.9047, 0.7602], ["Zr", 0.16, 0.2066, 0.5677], ["Zr", 0.6875, 0.0874, 0.9116], ["O", 0.4774, 0.458, 0.8722], ["Zr", 0.8621, 0.8592, 0.9147], ["O", 0.265, 0.0567, 0.6838], ["O", 0.7041, 0.3778, 0.7865], ["O", 0.335, 0.3365, 0.7152], ["Ta", 0.7607, 0.0485, 0.5377], ["O", 0.8498, 0.8612, 0.9818], ["O", 0.7373, 0.5381, 0.6627], ["Zr", 0.9355, 0.8042, 0.7093], ["O", 0.4138, 0.8415, 0.9601], ["O", 0.7257, 0.0458, 0.8413], ["Zr", 0.1482, 0.5165, 0.6163], ["O", 0.555, 0.6297, 0.5836], ["O", 0.4858, 0.2713, 0.9483], ["O", 0.7901, 0.2236, 0.5232], ["O", 0.85, 0.1941, 0.7707], ["O", 0.3168, 0.797, 0.8808], ["O", 0.5294, 0.6987, 0.8922], ["O", 0.6528, 0.105, 0.9775], ["Zr", 0.4401, 0.7904, 0.7771], ["O", 0.5342, 0.8888, 0.8268], ["O", 0.7926, 0.7521, 0.6742], ["O", 0.5093, 0.2698, 0.8117], ["Zr", 0.6915, 0.7063, 0.5497], ["Zr", 0.8639, 0.3739, 0.5572], ["O", 0.9961, 0.928, 0.8698], ["Zr", 0.3187, 0.2913, 0.7923], ["O", 0.8366, 0.7449, 0.5085], ["Zr", 0.367, 0.3921, 0.562], ["O", 0.426, 0.705, 0.7182], ["O", 0.6604, 0.2415, 0.8749], ["O", 0.5259, 0.0893, 0.6001], ["Zr", 0.7471, 0.4421, 0.7237], ["O", 0.8336, 0.1926, 0.6725], ["Zr", 0.3868, 0.5111, 0.7191], ["O", 0.9048, 0.9871, 0.5197], ["O", 0.5891, 0.795, 0.6502], ["O", 0.3119, 0.6246, 0.9376], ["O", 0.6998, 0.4714, 0.9423], ["O", 0.5067, 0.353, 0.6011], ["O", 0.0988, 0.1429, 0.633], ["O", 0.7348, 0.3284, 0.6026], ["Zr", 0.1934, 0.0172, 0.7451], ["O", 0.2675, 0.8076, 0.6489], ["O", 0.0015, 0.6767, 0.8374], ["O", 0.6496, 0.0851, 0.4886], ["Zr", 0.9749, 0.282, 0.6489], ["Zr", 0.158, 0.9551, 0.6346], ["Ta", 0.6659, 0.615, 0.9183], ["Zr", 0.2268, 0.7903, 0.9418], ["O", 0.1271, 0.6687, 0.98], ["O", 0.0817, 0.2008, 0.8845], ["O", 0.3002, 0.1239, 0.7757], ["O", 0.9487, 0.4491, 0.6189], ["O", 0.0786, 0.1373, 0.9782], ["O", 0.3928, 0.4512, 0.7834], ["Zr", 0.5596, 0.4783, 0.8096], ["Zr", 0.6296, 0.6806, 0.7035], ["O", 0.4248, 0.8372, 0.5863], ["O", 0.2601, 0.0324, 0.5825], ["O", 0.1721, 0.3964, 0.5691], ["O", 0.2115, 0.9795, 0.9405], ["O", 0.6587, 0.0601, 0.7646], ["O", 0.306, 0.286, 0.8596], ["Zr", 0.6506, 0.2012, 0.6372], ["O", 0.0349, 0.637, 0.5859], ["O", 0.6778, 0.8998, 0.5576], ["O", 0.5037, 0.0655, 0.8951], ["O", 0.1065, 0.8702, 0.5085], ["Zr", 0.1092, 0.5655, 0.7972], ["Ta", 0.4195, 0.9919, 0.5707], ["Zr", 0.9928, 0.7749, 0.5455], ["O", 0.4575, 0.4605, 0.5144], ["O", 0.1952, 0.4188, 0.9401], ["Zr", 0.4872, 0.8841, 0.899], ["O", 0.439, 0.9836, 0.511], ["O", 0.2669, 0.5875, 0.6682], ["O", 0.8646, 0.0464, 0.9231], ["Zr", 0.4743, 0.2713, 0.886], ["O", 0.2308, 0.5917, 0.7498], ["O", 0.568, 0.5253, 0.7406], ["Zr", 0.6805, 0.2036, 0.8081], ["Zr", 0.0542, 0.0593, 0.9166], ["O", 0.6318, 0.6413, 0.4894], ["O", 0.4516, 0.6499, 0.8126], ["O", 0.2794, 0.8564, 0.7552], ["Zr", 0.9732, 0.852, 0.8119], ["O", 0.2127, 0.5391, 0.8506], ["O", 0.9235, 0.447, 0.5048], ["O", 0.8742, 0.9524, 0.6751], ["O", 0.6148, 0.6824, 0.9706], ["O", 0.5038, 0.5611, 0.6619], ["Ta", 0.69, 0.915, 0.8022], ["O", 0.7712, 0.6106, 0.7403], ["O", 0.6376, 0.3267, 0.6836], ["O", 0.0892, 0.1993, 0.7218], ["Zr", 0.6207, 0.479, 0.6153], ["O", 0.096, 0.8927, 0.6965], ["O", 0.9833, 0.2554, 0.5792], ["O", 0.0474, 0.737, 0.7593], ["O", 0.3167, 0.5626, 0.5892]]}, "definitions": "The barrier for holes is the channel's valence edge less the insulator's, and that for electrons is the insulator's conduction edge less the channel's. By our own rule, the glass's valence edge passes over one filled level for every 20 anions, which in oxides usually puts it 0.2 to 0.7 eV under the highest, and with nitrogen can put it further. Its conduction edge passes over up to as many empty levels that are spread over fewer than ten atoms.", "run_times": ["r²SCAN and HSE06 on the channel's crystal in our DFT code (8 atoms): 41 s on 16 vCPUs (AMD EPYC).", "melt, quench and vibrations of the glass with PET-MAD, 6 runs (107 atoms): 2,308 to 2,404 s each on 4 vCPUs (AMD EPYC).", "r²SCAN relaxation of the glass in our DFT code, 6 runs (107 atoms): 113 to 614 s each on 16 vCPUs (AMD EPYC, Intel Xeon).", "levels of the glass in our DFT code, once with HSE06 and twice with dielectric-dependent PBE0, 6 runs (107 atoms): 336 to 632 s each on 16 vCPUs (AMD EPYC, Intel Xeon).", "melt and quench of the insulator on the channel with PET-MAD, 10 runs (225 atoms): 626 to 1,430 s each on 16 vCPUs (AMD EPYC, Intel Xeon).", "r²SCAN relaxation of the stack in our DFT code, 10 runs (225 atoms): 174 to 459 s each on 16 vCPUs (AMD EPYC, Intel Xeon)."]}